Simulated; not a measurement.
{"material": "HfO2 with Si on 6.25% of the cation sites, as a (001) film at +3% biaxial strain", "wanted": "its permittivity, stiffness and piezoelectric constants", "series": ["Fluorite oxides with 2 Si on cation sites, in a cell of 32 formula units, as a (001) film at +3% strain: the host changes", "HfO2 with 2 Si on cation sites, in a cell of 32 formula units, as a (001) film: the strain changes", "HfO2 with 2 X on cation sites, in a cell of 32 formula units, as a (001) film at +3% strain: the element X changes"], "method": "Plane-wave PAW DFT in our DFT code, at 0 K, in a neutral periodic cell of 32 formula units, Hf30Si2O64, with a smooth cutoff centred at 570 eV (510 in HSE06). Structures were searched with the learned potential PET-MAD, and relaxed on the forces of r²SCAN+rVV10. The cations are in one fixed quasi-random arrangement. The search for the tetragonal phase leans against forms in which Hf and Zr lose their eighth bond, so such a form can lie lower. The film is a bulk cell with no surfaces, whose plane is held at this strain from the same composition's stress-free polar phase (positive is tensile). It can stretch and shear out of that plane. The other phases are clamped to that plane, each in the lowest of the orientations that fit it best. One that wasn't found may last in an orientation that fits less well. Values in r²SCAN, PBEsol and LDA are each relaxed again in that functional, on its own lattice. Gaps are between the last filled and the first empty level on four k-points that include Γ, after a search for lower electronic states, and HSE06's are on the r²SCAN+rVV10 structures. Optical permittivities and Born charges are by perturbation theory, on k-points that our DFT code refines. The ions' harmonic response, the stiffness and the Berry phases are by finite differences on the k-point (¼, ¼, ¼).", "definitions": "Permittivities are relative and at fixed strain, stiffnesses are at fixed field, and piezoelectric constants are the proper ones. All are those of one domain, with no part from moving walls, hopping defects or a change of phase. Axes 1, 2 and 3 are x, y and z, which lie along or near each cell's a, b and c. In the polar phase a is the long axis, and c points along the polarisation as counted from the fluorite structure. The tetragonal phase has a cell like the fluorite's, and its fourfold axis is that of its largest shift, which is usually a. d33f is along the normal of the film, with the plane across it clamped. A mean is a third of the trace. Stiffnesses are the slopes of the stress in the strained state, and C13 is that of σ3. The effective polar frequency is that at which one vibration with all the Born charges' strength would give the ions' part of the permittivity. The shifts are means along axis 3, for a field or a strain along it, and linearity is tested only there. Coordinations are Hoppe's effective ones.", "known_errors": ["Mean errors of r²SCAN+rVV10 against measurements at room temperature, with marks that were set beforehand: monoclinic and polar fluorites' static permittivity, 17% on 4 values (mark 25%); bulk yttria-stabilised zirconia's static permittivity, 21% on 4 values (mark 20%) and 44% on 1 change with doping, which misses; doped tetragonal and cubic films' static permittivity, 41% on 6 values (mark 25%), which misses; yttria-stabilised zirconia's optical permittivity, 9% on 1 value (mark 10%).", "For HfO2 and its alloys alone, the sizes were off by these amounts: static permittivity −31 to +145% (8 values).", "For ZrO2 and its alloys alone, the sizes were off by these amounts: static permittivity −11 to +27% (6 values); optical permittivity +9% (1 value).", "Laboratories differ by up to about half on these permittivities. Stiffnesses, piezoelectric constants, strained films and uncompensated vacancies weren't checked against measurements.", "Against denser k-meshes, in one or two doped cells, the semilocal permittivities, stiffnesses and e33 moved by 0.2% at most, and the shears' e by under 2%, but the one k-point splits tetragonal HfO2's two equal principal values by up to 6%.", "In 16 polar cells VASP, along our DFT code's patterns of shifts, differed on average by 2.9% in the ions' part of ε33, 3.7% in e33 and 0.6% in C33.", "In 3 doped hafnias, the standard deviation between two or three quasi-random arrangements was 0 to 2% in the monoclinic phase's mean static permittivity, 1 to 5% in the polar one's, 18 to 39% in the tetragonal one's and 7 to 43% in e33.", "In 5 doped zirconias, the standard deviation between two or three quasi-random arrangements was 0 to 1% in the monoclinic phase's mean static permittivity, 1 to 10% in the polar one's, 2 to 7% in the tetragonal one's and 3 to 32% in e33."], "doubts": ["Some of these results are doubtful; see the notes after them."], "phases": {"polar orthorhombic (Pca2₁)": {"not_found": "It relaxed to a structure nearer to the monoclinic phase. It ended 0.19 Å rms from the pure monoclinic phase, with 0 atoms over 0.7 Å from its sites, and 25% of the way to the Pbcn phase."}, "tetragonal (P4₂/nmc)": {"orientation": "It has its fourfold axis in the film's plane.", "mean_static_permittivity": {"r²SCAN+rVV10": 19.5, "r²SCAN": 18.6, "LDA": 19.6}, "static_permittivity_normal_to_the_film": {"r²SCAN+rVV10": 21.0, "r²SCAN": 21.1, "LDA": 21.1}, "static_permittivity's_principal_values": {"r²SCAN+rVV10": [16.4, 20.7, 21.4], "r²SCAN": [14.9, 19.4, 21.4], "LDA": [17.3, 20.3, 21.2]}, "mean_optical_permittivity": {"r²SCAN+rVV10": 4.51, "r²SCAN": 4.44, "LDA": 4.91}, "gap_eV": {"r²SCAN+rVV10": 4.86, "r²SCAN": 4.84, "LDA": 4.26, "HSE06": 6.06}, "lattice_constants_A": {"r²SCAN+rVV10": [5.428, 5.137, 4.978], "r²SCAN": [5.457, 5.147, 5.03], "LDA": [5.363, 5.097, 4.934]}, "share_of_Hf_and_Zr_with_eight_bonds_of_those_that_vacancies_allow": {"r²SCAN+rVV10": 0.0, "r²SCAN": 0.03, "LDA": 0.0}, "no_value": {"PBEsol": "It distorted past our own limits for counting it as that phase. It ended 0.43 Å rms from the pure tetragonal phase, with 7 atoms over 0.7 Å from its sites, and 24% of the way to the antipolar phase."}, "what_explains_them_in_r²SCAN+rVV10": {"angles_deg": [89.9, 83.2, 90.0], "volume_per_cation_site_A3": 34.47, "density_g_per_cm3": 9.688, "by_element": {"Si": {"coordination": 4.0, "bond_A": 1.678, "bader_charge_e": 3.31, "mean_born_charge_e": 3.92, "shift_against_O_pm_per_MV_per_cm": 0.36}, "Hf": {"coordination": 6.1, "bond_A": 2.119, "bader_charge_e": 2.73, "mean_born_charge_e": 5.06, "shift_against_O_pm_per_MV_per_cm": 0.72}, "O": {"coordination": 2.9, "bond_A": 2.065, "bader_charge_e": -1.38, "mean_born_charge_e": -2.49}}, "mean_stress_in_the_plane_GPa": 7.3, "anions'_mean_tetragonal_shift_along_a_b_c_A": [0.42, 0.0, 0.04], "effective_polar_frequency_per_cm": 311, "ions'_part_of_the_permittivity_33": {"linear": 16.4, "between fields of ±1 MV/cm": 16.5}}}, "monoclinic (P2₁/c)": {"orientation": "It has its long axis (when stress-free) in the film's plane and its twofold axis in the film's plane.", "mean_static_permittivity": {"r²SCAN+rVV10": 17.5, "r²SCAN": 17.9, "PBEsol": 18.2, "LDA": 17.3}, "static_permittivity_normal_to_the_film": {"r²SCAN+rVV10": 19.0, "r²SCAN": 19.5, "PBEsol": 19.9, "LDA": 19.0}, "static_permittivity's_principal_values": {"r²SCAN+rVV10": [15.0, 18.0, 19.4], "r²SCAN": [15.4, 18.5, 19.9], "PBEsol": [15.8, 18.6, 20.1], "LDA": [15.2, 17.7, 19.2]}, "mean_optical_permittivity": {"r²SCAN+rVV10": 4.47, "r²SCAN": 4.44, "PBEsol": 4.84, "LDA": 4.87}, "gap_eV": {"r²SCAN+rVV10": 4.63, "r²SCAN": 4.65, "PBEsol": 4.01, "LDA": 3.95, "HSE06": 5.79}, "lattice_constants_A": {"r²SCAN+rVV10": [5.428, 5.137, 5.06], "r²SCAN": [5.457, 5.147, 5.073], "PBEsol": [5.423, 5.137, 5.061], "LDA": [5.363, 5.097, 5.015]}, "what_explains_them_in_r²SCAN+rVV10": {"angles_deg": [90.3, 99.7, 90.0], "volume_per_cation_site_A3": 34.77, "density_g_per_cm3": 9.603, "by_element": {"Si": {"coordination": 4.4, "bond_A": 1.724, "bader_charge_e": 3.29, "mean_born_charge_e": 4.04, "shift_against_O_pm_per_MV_per_cm": 0.38}, "Hf": {"coordination": 6.4, "bond_A": 2.121, "bader_charge_e": 2.72, "mean_born_charge_e": 5.08, "shift_against_O_pm_per_MV_per_cm": 0.61}, "O": {"coordination": 3.0, "bond_A": 2.077, "bader_charge_e": -1.38, "mean_born_charge_e": -2.51}}, "mean_stress_in_the_plane_GPa": 5.4, "effective_polar_frequency_per_cm": 339, "ions'_part_of_the_permittivity_33": {"linear": 14.5, "between fields of ±1 MV/cm": 14.5}}}}, "changes": {"from": "HfO2 with Si on 6.25% of the cation sites, as a (001) film at 0% biaxial strain", "the tetragonal phase's static permittivity normal to the film, with its fourfold axis in the film's plane": {"r²SCAN+rVV10": -11.4, "r²SCAN": -10.9, "LDA": -11.5, "methods_agree_on_the_sign": "yes", "note": "In at least one method the other case's tetragonal cell is far from its pure phase."}, "the monoclinic phase's static permittivity normal to the film, with its long axis (when stress-free) in the film's plane and its twofold axis in the film's plane": {"r²SCAN+rVV10": -1.1, "r²SCAN": -1.1, "PBEsol": -1.0, "LDA": -1.0, "methods_agree_on_the_sign": "yes"}}, "r²SCAN+rVV10_structure_of_the_tetragonal_phase": {"cell_A": [[10.857, 0.0, 0.0], [0.0, 10.274, 0.0], [1.172, 0.022, 9.887]], "fractional_positions": {"Si": "0.0015 0.9711 0.0015; 0.2416 0.5254 0.2463", "Hf": "0.9902 0.9944 0.4932; 0.0036 0.2222 0.2435; 0.0225 0.2218 0.7693; 0.0066 0.4671 0.0097; 0.0045 0.5013 0.5076; 0.9721 0.7356 0.2393; 0.0027 0.7406 0.7620; 0.2646 0.0260 0.2605; 0.2608 0.9979 0.7621; 0.2701 0.2767 0.0214; 0.2482 0.2716 0.4951; 0.2356 0.5040 0.7372; 0.2520 0.7565 0.0000; 0.2191 0.7647 0.4764; 0.4881 0.9946 0.9884; 0.4856 0.9690 0.4919; 0.5269 0.2304 0.2654; 0.4978 0.2352 0.7495; 0.5095 0.5032 0.0048; 0.5090 0.4728 0.5064; 0.4928 0.7348 0.2410; 0.4725 0.7269 0.7256; 0.7536 0.0010 0.2587; 0.7533 0.0376 0.7564; 0.7513 0.2730 0.9952; 0.7776 0.2737 0.5086; 0.7372 0.5104 0.2373; 0.7382 0.5379 0.7382; 0.7357 0.7796 0.9944; 0.7473 0.7730 0.5065", "O": "0.1728 0.1384 0.1423; 0.1057 0.1510 0.3940; 0.1800 0.1368 0.6511; 0.0869 0.0697 0.8933; 0.1000 0.3601 0.1290; 0.1788 0.4295 0.3725; 0.1002 0.3731 0.6257; 0.1695 0.3518 0.8762; 0.1600 0.6150 0.1420; 0.0622 0.6609 0.3893; 0.1418 0.6251 0.6175; 0.0792 0.5942 0.8667; 0.0710 0.8568 0.0873; 0.1417 0.9016 0.3605; 0.0750 0.8700 0.6096; 0.1671 0.8322 0.8412; 0.4208 0.1416 0.1376; 0.3538 0.1180 0.4023; 0.4276 0.0866 0.6513; 0.3438 0.1230 0.8936; 0.3336 0.4308 0.1415; 0.4179 0.3530 0.3901; 0.3505 0.3545 0.6415; 0.4266 0.3619 0.9037; 0.4152 0.6681 0.0815; 0.3138 0.6363 0.3295; 0.3881 0.6032 0.6022; 0.3268 0.6194 0.8570; 0.3220 0.9079 0.1026; 0.3872 0.8688 0.3575; 0.3295 0.8613 0.6098; 0.4026 0.8708 0.8611; 0.6834 0.1379 0.1401; 0.6011 0.0990 0.3831; 0.6696 0.1497 0.6339; 0.5975 0.1477 0.8895; 0.5963 0.3794 0.1367; 0.6712 0.3662 0.3827; 0.5997 0.3818 0.6462; 0.6770 0.4168 0.8941; 0.6505 0.6277 0.1052; 0.5659 0.5898 0.3452; 0.6383 0.6244 0.5973; 0.5784 0.6351 0.8518; 0.5756 0.8825 0.1200; 0.6405 0.8562 0.3693; 0.5823 0.8638 0.6200; 0.6553 0.9067 0.8764; 0.9331 0.0683 0.1228; 0.8537 0.1261 0.3738; 0.9226 0.1436 0.6253; 0.8500 0.1397 0.8763; 0.8502 0.3541 0.1378; 0.9351 0.3646 0.3848; 0.8472 0.4070 0.6253; 0.9217 0.3636 0.8815; 0.9028 0.5979 0.1217; 0.8161 0.6352 0.3616; 0.8923 0.6492 0.6158; 0.8305 0.6574 0.8605; 0.8185 0.8412 0.1485; 0.8925 0.8795 0.3724; 0.8315 0.9068 0.6213; 0.9160 0.8865 0.9014"}}, "notes_on_the_results": {"doubts": ["In every method the tetragonal cell has distorted with the cell's own period, and only 0 to 3% of the Hf and Zr that could have eight bonds keep them. That can halve its permittivity."]}, "run_times": ["one phase's search with PET-MAD, and its r²SCAN+rVV10 relaxations in our DFT code, 3 runs (96 atoms): 246 to 544 s each on 4 vCPUs (AMD EPYC).", "one phase's search with PET-MAD, and its r²SCAN+rVV10 relaxations in our DFT code, 3 runs (96 atoms): 341 to 500 s each on 8 vCPUs (AMD EPYC).", "one phase's r²SCAN+rVV10 relaxations in our DFT code as a clamped film, with starts and steps from PET-MAD, 3 runs (96 atoms): 386 to 523 s each on 8 vCPUs (AMD EPYC).", "r²SCAN+rVV10 relaxations and responses to fields and strains, for 2 phases, in our DFT code (96 atoms): 2,513 s on 16 vCPUs (Intel Xeon).", "the phases relaxed again in r²SCAN, in our DFT code, with steps from PET-MAD (96 atoms): 383 s on 8 vCPUs (AMD EPYC).", "r²SCAN relaxations and responses to fields and strains, for 2 phases, in our DFT code (96 atoms): 966 s on 16 vCPUs (AMD EPYC).", "the phases relaxed again in PBEsol, in our DFT code, with steps from PET-MAD (96 atoms): 408 s on 8 vCPUs (AMD EPYC).", "PBEsol relaxations and responses to fields and strains, for 1 phase, in our DFT code (96 atoms): 566 s on 16 vCPUs (AMD EPYC).", "the phases relaxed again in LDA, in our DFT code, with steps from PET-MAD (96 atoms): 320 s on 8 vCPUs (AMD EPYC).", "LDA relaxations and responses to fields and strains, for 2 phases, in our DFT code (96 atoms): 829 s on 16 vCPUs (AMD EPYC).", "HSE06 single points in our DFT code, with a search for lower electronic states (96 atoms): 21 s on one H200."]}